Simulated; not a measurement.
{"formula": "Ca3Cu2Ga9", "space_group": "Immm", "property": "electric field gradients and quadrupole couplings", "method": {"name": "r²SCAN", "program": "dft", "known_error": "In our tests on 74 crystals, 83 quadrupole couplings of various elements lay typically 10% from the measured ones, and within 25% four times in five, though small ones can be far off."}, "notes": ["The gradients are for atoms at rest. Vzz is the tensor's principal value of largest size. A coupling is the size of eQVzz/h, for the isotope's tabulated quadrupole moment Q (Stone, IAEA, INDC(NDS)-0833, 2021). A site's number counts its element's sites in the structure's order."], "caution": "Some of these results are doubtful; see the notes after them.", "values": {"sites": {"Ca1": {"Vzz_1e21_V_per_m2": -0.58, "asymmetry": 0.96, "isotope": "43Ca", "quadrupole_coupling_size_MHz": 0.577, "highest_NQR_line_MHz": 0.111}, "Ca2": {"Vzz_1e21_V_per_m2": 0.78, "asymmetry": 0.32, "isotope": "43Ca", "quadrupole_coupling_size_MHz": 0.771, "highest_NQR_line_MHz": 0.164}, "Cu": {"Vzz_1e21_V_per_m2": -0.82, "asymmetry": 0.07, "Vzz_axis": "along c", "isotope": "63Cu", "quadrupole_coupling_size_MHz": 4.37, "highest_NQR_line_MHz": 2.18}, "Ga1": {"Vzz_1e21_V_per_m2": -1.28, "asymmetry": 0.84, "isotope": "69Ga", "quadrupole_coupling_size_MHz": 5.29, "highest_NQR_line_MHz": 2.94}, "Ga2": {"Vzz_1e21_V_per_m2": 5.48, "asymmetry": 0.66, "isotope": "69Ga", "quadrupole_coupling_size_MHz": 22.6, "highest_NQR_line_MHz": 12.1}, "Ga3": {"Vzz_1e21_V_per_m2": 1.88, "asymmetry": 0.36, "isotope": "69Ga", "quadrupole_coupling_size_MHz": 7.77, "highest_NQR_line_MHz": 3.97}}}, "structure": {"cell": {"a": 4.262, "b": 9.542, "c": 12.479}, "sites": [["Ca", "2a", 0, 0, 0], ["Ca", "4i", 0, 0, 0.3037], ["Cu", "4h", 0, 0.1935, 0.5], ["Ga", "2d", 0.5, 0, 0.5], ["Ga", "8l", 0, 0.282, 0.1382], ["Ga", "8l", 0, 0.3651, 0.3446]], "relaxed_in": "r²SCAN", "starting_structure": "a calculated one from the Alexandria database"}, "ground_state": {"method": "r²SCAN", "program": "dft", "energy_above_hull_meV_per_atom": 19, "magnetic_order": "none"}, "notes_on_the_results": {"notes": ["By Löwdin's projections, Cu's d orbitals hold 9.72 electrons, and dxy + dx²−y² − (dxz + dyz)/2 − dz² is +0.01, with z along the axis of Vzz. These counts move charge from anions to cations, so they compare only between sites with like neighbours, and to about 0.03 electron. A positive imbalance makes Vzz more positive, but uneven p orbitals, which aren't counted, often outweigh it.", "At Ca1, Ca2, Ga1, Ga2 and Ga3, a coarser mesh of k-points may change the gradient by up to a quarter, or by 0.04 × 10²¹ V/m² where it is small.", "Where the asymmetry is near 1, Vzz's sign and axis say little."]}, "run_times": {"this_property": ["r²SCAN single point with electric field gradients, 2 runs (14 atoms): 16 s (400 k-points) and 23 s (768 k-points) on 16 vCPUs (AMD EPYC).", "r²SCAN single point (14 atoms, 400 k-points): 19 s on 16 vCPUs (AMD EPYC).", "Together these used 15 vCPU-minutes."]}}